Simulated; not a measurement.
{"formula": "TlH2SCl", "space_group": "Pmma", "property": "refractive index and optical absorption", "method": {"name": "r²SCAN with spin–orbit coupling, by independent particles, with the shift that would give HSE06's gap without the coupling, and without excitons, local fields or phonons", "program": "dft", "known_error": "In our tests it missed 15 measured gaps of compounds of Tl, Pb or Bi by 0.4 eV on average, mostly too low, and eight refractive indices were 4% too high."}, "notes": ["Each transition is smeared by 0.1 eV, which limits how well an onset is placed.", "Local fields would lower the index and the absorption most for light polarised perpendicular to its layers. In our tests on four layered semiconductors, that index less the one within the layers was 0.2 to 0.6 too high, so a large birefringence may be half the real one, and a small one many times too small or of the wrong sign.", "In our tests on five halides of Tl or Pb, HSE06's gap with the coupling was 0.4 to 1.0 eV narrower than the measured one.", "The remaining notes are on the crystal's structure and ground state.", "Without spin–orbit coupling, the gap in r²SCAN+rVV10 of a halide of Tl or Pb is typically about 10% too narrow.", "With spin–orbit coupling a gap in r²SCAN+rVV10 is usually too narrow, so it needn't be nearer the real one than the gap without."], "caution": "The crystal's structure or ground state is in some doubt; see the notes after the results.", "values": {"refractive_index_at_long_wavelengths": 1.94, "electronic_permittivity": 3.77, "refractive_index_at_589_nm": 2.02, "refractive_index_at_589_nm_by_polarisation": {"along a": 2.05, "along b": 2.04, "along c": 1.97}, "birefringence_at_long_wavelengths": 0.052, "birefringence_at_589_nm": 0.078, "abbe_number": 15, "onset_of_direct_absorption_at_1_per_μm_eV": 3.28, "onset_above_band_gap_eV": 0.09, "onset_of_direct_absorption_at_10_per_μm_eV": 4.16, "direct_absorption_at_589_nm_per_μm": 0, "efficiency_of_an_ideal_solar_cell_0.5_μm_thick_by_direct_absorption_percent": 2.3}, "structure": {"cell": {"a": 8.838, "b": 4.514, "c": 5.739}, "sites": [["Tl", "2a", 0, 0, 0], ["H", "4k", 0.25, 0.2166, 0.393], ["S", "2e", 0.25, 0, 0.5568], ["Cl", "2f", 0.25, 0.5, 0.0429]], "relaxed_in": "r²SCAN+rVV10", "starting_structure": "a calculated one, made by putting other elements into a structure from the Materials Project or the Crystallography Open Database and relaxing it with the learned potential PET-OMat"}, "ground_state": {"method": "r²SCAN+rVV10", "program": "dft", "energy_above_hull_meV_per_atom": 51, "magnetic_order": "none"}, "notes_on_the_results": {"notes": ["Every transition is moved up by 0.39 eV, which without the coupling would make the least direct gap 3.62 eV, as in HSE06. The coupling narrows r²SCAN's least direct gap by 0.43 eV, to 2.79 eV, which the shift makes 3.18 eV. It narrows r²SCAN's band gap by 0.43 eV, and the same change turns the 3.62 eV in HSE06 into 3.18 eV.", "Some polarisation reaches 1 per μm at 3.20 eV, and at 3.51 eV all of them do, a spread of 0.31 eV. By axis, it is first reached at 3.20 eV along a, 3.51 eV along b and 3.48 eV along c.", "Up to 10 eV, the mean ε₂, smoothed by 0.1 eV, has peaks of 4.2 at 5.4 eV and 4.3 at 7.6 eV.", "Sunlight (AM1.5G) offers 1.1 mA/cm² above the band gap of 3.18 eV, of which a film 500 nm thick on a mirror, with no reflection at its front, absorbs 0.9. With only the radiative loss of a perfect absorber with that gap, a film's efficiency would be 2.3%.", "Without the coupling, by the same functional and shift, absorption would reach 1 per μm at 3.71 eV, which is 0.09 eV above its band gap of 3.62 eV; the spread between polarisations would be 0.45 eV; the index at 589 nm would be 1.99; the Abbe number would be 18.4; a film's efficiency would be 0.5%.", "The remaining notes are on the crystal's structure and ground state.", "The crystal's relaxation moved far from the starting structure."]}, "run_times": {"this_property": ["r²SCAN single point, 2 runs (10 atoms): 7 s (48 k-points) and 20 s (180 k-points) on 4 vCPUs (Intel Xeon).", "r²SCAN single point with band energies, 2 runs (10 atoms, 48 k-points): 7 s (bands at 4 k-points) and 18 s (bands at 70 k-points) on 4 vCPUs (Intel Xeon).", "HSE06 single point with band energies (10 atoms, 24 k-points, bands at 4 k-points): 13 s on 16 vCPUs (Intel Xeon).", "r²SCAN+SOC single point with band energies (10 atoms, 48 k-points, with a search for the band edges over many further k-points): 6 s on 16 vCPUs (Intel Xeon).", "r²SCAN+SOC single point with independent-particle optics (10 atoms, 90 k-points, 5,760-point k-mesh for the optics, 142 bands): 8.5 min on 16 vCPUs (Intel Xeon).", "r²SCAN single point with independent-particle optics (10 atoms, 90 k-points, 5,760-point k-mesh for the optics, 71 bands): 43 s on 16 vCPUs (AMD EPYC).", "r²SCAN single point with independent-particle optics (10 atoms, 90 k-points, 71 bands, k·p interpolation between the k-points): 58 s on 4 vCPUs (Intel Xeon).", "Together these used 2.7 vCPU-hours."]}}